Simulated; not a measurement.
{"formula": "NiTa2O6", "space_group": "P4_2/mnm", "property": "sound speeds, the Debye temperature, and rough estimates of the thermal conductivity", "method": {"name": "Christoffel's equation for sound, starting from the crystal as relaxed in revPBE", "program": "dft", "run_in": "revPBE", "by_quantity": ["Debye temperature, longitudinal speed of sound, transverse speed of sound: revPBE, from the elastic constants"], "in_general": "The elastic constants, from strained cells in the ground state's own method, give the speeds and the Debye temperature. Cahill's model gives the conductivity of a glass, and Slack's formula a rough one for the crystal, with no scattering calculated and the anharmonicity guessed from Poisson's ratio. In our test on 51 measured crystals, with r²SCAN's elastic constants, Slack's was typically off by a factor of 2.6, either way. The ground state's own program gives the stresses. Our own scripts fit the elastic constants to them, and apply the published formulas."}, "values": {"longitudinal_sound_speed_of_a_polycrystal_in_km/s": 5.85, "shear_sound_speed_of_a_polycrystal_in_km/s": 3.17, "Debye_mean_of_the_sound_speeds_in_km/s": 3.47, "highest_sound_speed_in_any_direction_in_km/s": 6.48, "lowest_sound_speed_in_any_direction_in_km/s": 2.35, "acoustic_impedance_of_a_polycrystal_in_MRayl": 47.3, "Debye_temperature_from_the_elastic_constants_in_K": 453, "least_lattice_thermal_conductivity_at_300_K_by_Cahill's_model_in_W/(m_K)": 1.12, "lattice_thermal_conductivity_at_300_K_by_Slack's_formula_in_W/(m_K)": 6.2}, "structure": {"cell": {"a": 4.816, "c": 9.15}, "sites": [["Ni", "2a", 0, 0, 0], ["Ta", "4e", 0, 0, 0.3304], ["O", "4f", 0.3114, 0.3114, 0], ["O", "8j", 0.2963, 0.2963, 0.325]], "relaxed_in": "revPBE", "starting_structure": "a measured one from the Crystallography Open Database"}, "notes_on_the_results": {"notes": ["Sound, from the elastic constants by the DFT code's revPBE: in a polycrystal 5.85 km/s lengthwise and 3.17 in shear, from a bulk modulus of 169 GPa, a shear modulus of 81.2 GPa and a density of 8.08 g/cm³. Its acoustic impedance is 47.3 MRayl.", "The three waves' speeds in km/s are 5.23, 4.49 and 3.00 along a; 6.47, 3.00 and 3.00 along c. Over all directions they range from 2.35 to 6.48.", "Debye temperature: 453 K, from a mean speed of 3.47 km/s, which is over the single crystal's directions and weights the slowest waves most.", "Cahill's model gives 1.12 W/(m K) at 300 K for the conductivity that its lattice would have as a glass, which is roughly the least that it could have.", "Slack's formula gives 6.2 W/(m K) at 300 K, for 18 atoms in the primitive cell and a Grüneisen parameter of 1.73, which is only guessed from Poisson's ratio, 0.29. No scattering of phonons was calculated."]}, "run_times": {"this_calculation": ["revPBE relaxation in a fixed cell for the elastic constants, 7 runs (36 atoms, 54 k-points, spin-polarised): from 95 s (6 steps) to 3.9 min (15 steps) on 16 vCPUs (AMD EPYC), summing to 18 min."]}}